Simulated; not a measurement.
{"formula": "La4CuAl3", "space_group": "P4/mmm", "property": "relaxed structure and formation energy", "method": {"name": "r²SCAN", "program": "dft", "known_error": "On alloys and other crystals with few anions or none in our tests, it missed measured formation enthalpies by 0.05 eV per atom and volumes by 1.5% on average. Its competing phases and elements may have used any of our builds. Put on one zero, their energies agreed within 0.13 meV per atom in nine of ten, but about one magnetic run in fifty ended in another state."}, "notes": ["The hull is built from a list of measured and predicted phases of these elements, in the same method. Most of those were relaxed by a learned potential and then loosely by DFT, which in a few left the potential's cell as it was.", "In our tests the cohesive energies of 22 transition metals missed by 0.4 eV per atom on average, and a compound carries its elements' errors in proportion.", "The states at the Fermi level are averaged over about 0.1 eV.", "A label such as La1 counts that element's sites, in the structure's order.", "The formation energy is relative to double hcp La, fcc Cu and fcc Al.", "Our list of phases has no other structure of this formula, so none was compared."], "values": {"formation_energy_eV_per_atom": -0.302, "energy_above_hull_meV_per_atom": 88, "cohesive_energy_eV_per_atom": 4.1, "band_gap_eV": 0.0, "states_at_fermi_level_per_eV_per_atom": 0.61, "unenhanced_sommerfeld_coefficient_mJ_per_K2_per_mol_of_atoms": 1.43, "density_g_per_cm3": 5.42, "volume_Å3_per_atom": 26.8, "magnetic_order": "none", "dimensions_of_bonding": 3, "is_polar": false, "nearest_neighbours_Å": {"La–Cu": 3.18, "La–Al": 3.27}, "neighbours": {"La1": "4 Cu at 3.18 Å, 4 Al at 3.27 Å and 5 La (4 at 3.66 and 1 at 3.71 Å)", "La2": "8 Al (4 at 3.31 and 4 at 3.32 Å) and 4 La at 3.66 Å", "Cu": "8 La at 3.18 Å", "Al1": "8 La at 3.31 Å", "Al2": "8 La (4 at 3.27 and 4 at 3.32 Å)"}, "shortest_distances_of_other_pairs_Å": {"Cu–Cu": 3.66, "Al–Al": 3.66, "Cu–Al": 3.86}, "lowest_mixture_of_other_formulas": [{"formula": "LaAl", "space_group": "Cmcm", "share_of_atoms": 0.75, "formation_energy_eV_per_atom": -0.466, "structure_is_from": "the Materials Project"}, {"formula": "LaCu", "space_group": "Pnma", "share_of_atoms": 0.25, "formation_energy_eV_per_atom": -0.162, "structure_is_from": "the Materials Project"}], "energy_above_that_mixture_meV_per_atom": 88}, "structure": {"cell": {"a": 3.661, "c": 15.995}, "sites": [["La", "2g", 0, 0, 0.1159], ["La", "2g", 0, 0, 0.3713], ["Cu", "1c", 0.5, 0.5, 0], ["Al", "1d", 0.5, 0.5, 0.5], ["Al", "2h", 0.5, 0.5, 0.241]], "relaxed_in": "r²SCAN", "before_relaxation": {"source": "a guess, made by putting other elements into a known structure and scaling its cell", "space_group": "P4/mmm", "cell": {"a": 3.609, "c": 16.212}, "sites": [["La", "2g", 0, 0, 0.1022], ["La", "2g", 0, 0, 0.3675], ["Cu", "1c", 0.5, 0.5, 0], ["Al", "1d", 0.5, 0.5, 0.5], ["Al", "2h", 0.5, 0.5, 0.2345]]}}, "notes_on_the_results": {"notes": ["DFT reaches this structure both by itself and after a learned potential has taken the relaxation's first steps. No distortion of lower symmetry was looked for, except any that an order of spins or orbitals brings, so the crystal may be unstable against one.", "No lower state came from starting with parallel or opposed spins."]}, "run_times": {"relaxation_and_ground_state": ["The learned potential PET-MAD, first guess at the structure, which DFT may not use (8 atoms): 12 s on 4 vCPUs (Intel Xeon).", "r²SCAN single point, 8 runs (8 atoms): from 10 s (256 k-points, light settings) to 26 s (256 k-points, spin-polarised, light settings) on 4 vCPUs, summing to 2.2 min.", "r²SCAN single point, 4 runs (16 atoms, 128 k-points, spin-polarised, light settings): 14 to 20 s each on 16 vCPUs (AMD EPYC), summing to 63 s.", "r²SCAN relaxation (8 atoms, 256 k-points, 6 steps): 14 s on 16 vCPUs (AMD EPYC).", "r²SCAN relaxation, 2 runs (8 atoms): 18 s (196 k-points, 4 steps) and 20 s (64 k-points, 6 steps) on 4 vCPUs (AMD EPYC).", "r²SCAN single point with band energies (8 atoms, 256 k-points, bands at 123 k-points): 7 s on 16 vCPUs (AMD EPYC).", "Together these used 35 vCPU-minutes."]}}